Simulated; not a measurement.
{"step": "Ru(cymene)(chd)* + O* → Ru(cyclo[CH2CHCHCHCHCH])(cymene)* + OH*", "abbreviations": {"cymene": "p-cymene, C10H14", "chd": "1,3-cyclohexadiene, C6H8"}, "face": "Ru(0001)", "about": "Part of a network of reactions for the thermal atomic layer deposition of Ru on itself. The slab was cut from the crystal at rev-vdW-DF2's lattice (a = 2.711, c = 4.276 Å), and is 6.4 Å thick, with its lowest 50% of atoms held. In rev-vdW-DF2's tests of this slab with Cl, CO and an adatom, a finer k-mesh than the energies' moved an energy of adsorption by up to 0.01 eV (0.5%), a wider cell (where the site was the same) by 0.01 eV (0.6%), and more held layers by 0.07 eV (3.3%), where the percentages are of those energies' mean size.", "method": "Plane-wave PAW DFT in our DFT code. rev-vdW-DF2 made the structures and vibrations, from starts that learned potentials proposed, and r²SCAN+rVV10, optB88-vdW and RPBE are single points on those structures. optB88-vdW is close kin to rev-vdW-DF2, so their agreement shows little, and RPBE has no dispersion, so it binds large fragments too weakly. A star marks what is adsorbed. Each fragment is alone in its cell on a clean face, where a film that grows is crowded and rough. Energies are electronic, with no zero-point energy unless they say so. The slab is Ru100, with its lowest 50 atoms held, in a cell of 1.59 nm² by 27.5 Å, with a dipole correction. Its k-mesh is 2×2 shifted for structures and 3×3 shifted for energies, which are extrapolated from a Gaussian smearing of 0.2 eV. Each energy had a search for lower electronic states. rev-vdW-DF2's also tested for a magnet, and the other methods have spin only where it found one. Wavenumbers are with the slab held still, so by the reduced mass the stretch of a bond to one of its atoms is too low, by up to about half where that atom is much the lighter. Reactants and products are each at their lowest found, and apart, from runs that aren't among those timed here. For a metal complex that any cycle doses, a whole silane, H2, O2, O3 and N2O, that is only among the forms in which it lands from the gas. Atoms count as bonded within 1.22 times the sum of their covalent radii plus 0.1 Å, and hollows of different stacking aren't told apart.", "search": "The learned potential PET-MAD began 18 scans and 40 guesses with the bonds half made, and refined the lowest, which it also tried at 24 other places. Another learned potential climbed from 32 copies of the lowest tops. DFT tried 4 of the lowest paths, and a lower one may exist. Moves between sites and conformers are taken to be faster than the step. One calculator jumped between all these structures, which is the likely cause of any warning on its trajectory's energy.", "known_errors": ["Against 15 barriers of small molecules on Ru, Rh, Ir and NiAl, derived from measurements (three are those of functionals that match molecular beams, one of them RPBE), the mean absolute error was 0.41 eV (46% of the mean size) in rev-vdW-DF2, 0.50 (55%) in r²SCAN+rVV10, 0.35 (39%) in optB88-vdW and 0.16 (18%) in RPBE. On average rev-vdW-DF2 put the 7 from the gas 0.56 eV (77%) too low, the 5 splittings on the surface 0.29 eV (31%) too low and the 3 recombinations 0.28 eV (22%) too high. In rev-vdW-DF2, 29 differences between them of over 0.2 eV (0.87 on average) were 58% off, and 86% had the right sign. So rev-vdW-DF2 missed our pass mark (0.2 eV and 25%, with differences under 50% off and 85% right in sign). RPBE met it. Trends between faces are barely tested. No measured case had a halogen, a precursor or a large ligand, or was on Mo or a silicide.", "In all 26 whole reactions that were checked against tabulated enthalpies (of metal halides, carbonyls and RuO₄), all four methods put the way from the gaseous precursor to the film too far uphill, by a mean 1.6 to 1.9 eV a molecule (47% to 57% of the mean size). Their spread doesn't show this error, and how it's shared among the steps is unknown.", "A random 162 steps were searched again on PET-MAD alone, about three times as hard and from another seed. In rev-vdW-DF2 its top was over 0.1 eV lower (about 14% of a typical barrier) in 24, and that much higher in 11. Only 10 of the lower ones were converged saddles that lead to the products, and those were at most 0.5 eV lower.", "As a test of the program alone, VASP made r²SCAN+rVV10 single points on the same structures for 1099 steps of smaller fragments without spin. Its barriers differed from our DFT code's by a mean 0.004 eV (0.6% of their mean size), and by at most 0.03."], "outcome": "The top is a saddle that was converged on DFT's forces, with a negative curvature along its mode. DFT relaxations from its two sides gave the structures before and after it. Those could stop at 0.05 eV/Å, so either may be a shelf and no true minimum.", "top_above_the_reactants_eV": {"rev-vdW-DF2": 1.85, "r²SCAN+rVV10": 2.07, "optB88-vdW": 1.7, "RPBE": 1.14, "range": "0.93 eV, 55% of their mean size (0.37 eV without RPBE)"}, "reaction_energy_eV": {"rev-vdW-DF2": -1.82, "r²SCAN+rVV10": -2.04, "optB88-vdW": -1.59, "RPBE": -0.54, "range": "1.50 eV, 100% of their mean size (0.45 eV without RPBE)", "signs": "agree"}, "rates": {"about": "By transition-state theory, at kT/h over the highest in free energy of the top and the two sides, with no tunnelling, diffusion or count of equivalent paths. Where two fragments meet, a constant is per site, and is to be multiplied by both coverages. The adsorbate's atoms vibrate harmonically on a rigid slab, with imaginary modes and those under 50 cm⁻¹ raised to that, which understates the entropy of what is loosely bound.", "°C": [200, 300, 400], "forward": {"rev-vdW-DF2_zero_point_change_to_the_top_eV": -0.07, "rev-vdW-DF2_prefactor_over_the_top_at_300_°C_per_s": "8.4e+12", "log10_rate_constant_per_s": {"rev-vdW-DF2": [-6.1, -2.8, -0.4], "r²SCAN+rVV10": [-8.5, -4.7, -2.1], "optB88-vdW": [-4.5, -1.4, 0.7], "RPBE": [1.5, 3.5, 4.9], "range": [10.0, 8.2, 7.0], "range_without_RPBE": [4.0, 3.3, 2.8]}}, "backward": {"rev-vdW-DF2_zero_point_change_to_the_top_eV": 0.11, "rev-vdW-DF2_prefactor_over_the_top_at_300_°C_per_s": "2.3e+13", "log10_rate_constant_per_s": {"rev-vdW-DF2": [-26.9, -19.9, -15.0], "r²SCAN+rVV10": [-31.6, -23.8, -18.3], "optB88-vdW": [-22.7, -16.5, -12.1], "RPBE": [-5.6, -2.3, 0.0], "range": [26.0, 21.5, 18.3], "range_without_RPBE": [8.9, 7.3, 6.2]}}}, "in_rev-vdW-DF2": {"apart": {"Ru(cymene)(chd)*": "C to 1 Ru (×3); H to 1 Ru", "O*": "O to 3 Ru", "Ru(cyclo[CH2CHCHCHCHCH])(cymene)*": "Ru to 4 Ru; C to 1 Ru (×9); C to 2 Ru", "OH*": "O to 3 Ru"}, "along_the_path": {"before": {"eV_against_the_top_on_the_structures_mesh": -1.36, "parting_C35–H37_Å": 1.1, "forming_H37–O40_Å": 2.48, "bonded": "C to 1 Ru; H to 1 Ru; O to 3 Ru"}, "top": {"eV_against_the_top_on_the_structures_mesh": 0.0, "parting_C35–H37_Å": 1.62, "forming_H37–O40_Å": 1.07, "bonded": "C to 1 Ru (×2); H to 1 Ru; O to 3 Ru"}, "after": {"eV_against_the_top_on_the_structures_mesh": -0.49, "parting_C35–H37_Å": 2.97, "forming_H37–O40_Å": 0.97, "bonded": "C to 1 Ru (×2); H to 1 Ru (×2); O to 3 Ru"}}, "at_the_top": {"bonds_to_the_slab_Å": {"C26–Ru(s)": [2.42], "C28–Ru(s)": [2.36], "H29–Ru(s)": [1.95], "O40–Ru(s)": [2.11, 2.12, 2.12]}, "own_bonds_Å": {"Ru1–C6": 2.21, "C2–C6": 1.5, "Ru1–C7": 2.18, "C6–C7": 1.43, "Ru1–C9": 2.23, "C7–C9": 1.43, "Ru1–C11": 2.32, "C9–C11": 1.42, "C11–C12": 1.52, "C12–C14": 1.53, "C12–C18": 1.54, "Ru1–C22": 2.24, "C11–C22": 1.43, "Ru1–C24": 2.22, "C6–C24": 1.43, "C22–C24": 1.42, "Ru1–C26": 2.17, "Ru1–C28": 2.13, "C26–C28": 1.45, "C28–H29": 1.15, "Ru1–C30": 2.18, "C28–C30": 1.44, "C30–C32": 1.51, "C32–C35": 1.51, "Ru1–C38": 2.4, "C26–C38": 1.44, "C35–C38": 1.41}, "bader_charge_e": -0.44, "bader_charges_e": {"Ru1": 0.65, "C2": 0.04, "C6": -0.05, "C7": -0.09, "C9": -0.08, "C11": -0.05, "C12": 0.08, "C14": 0.01, "C18": 0.02, "C22": -0.1, "C24": -0.09, "C26": -0.23, "C28": -0.22, "C30": -0.1, "C32": 0.06, "C35": -0.12, "C38": -0.08, "O40": -1.03}, "work_function_eV": {"clean": 5.29, "with_it": 3.66}, "d_band_centre_of_the_bonded_atoms_when_clean_eV": -1.46, "largest_move_of_a_slab_atom_Å": 0.07, "wavenumbers_cm-1": "351i 33 37 53 57 60 72 82 99 124 141 151 167 185 199 214 235 263 266 292 296 303 320 334 348 366 376 406 415 434 455 482 495 515 543 547 568 615 636 640 679 788 794 813 815 830 857 860 880 894 897 901 914 921 925 935 942 950 969 983 987 1006 1018 1027 1040 1073 1102 1119 1120 1122 1140 1155 1188 1200 1234 1263 1269 1277 1301 1341 1347 1354 1357 1366 1367 1370 1379 1397 1422 1424 1427 1430 1437 1442 1445 1458 1469 1508 1788 2398 2573 2819 2882 2902 2918 2938 2940 2978 2986 3000 3009 3011 3029 3032 3050 3062 3070 3071 3078 3092", "structure_Å": "Ru1 0.00 0.00 4.17; C2 -2.84 -0.04 5.95; H3 -3.37 -0.65 6.70; H4 -2.70 0.97 6.36; H5 -3.49 0.03 5.06; C6 -1.53 -0.68 5.61; C7 -1.43 -1.61 4.53; H8 -2.31 -1.82 3.91; C9 -0.19 -2.23 4.19; H10 -0.15 -2.90 3.34; C11 0.99 -1.95 4.94; C12 2.32 -2.63 4.66; H13 2.72 -2.91 5.66; C14 2.19 -3.90 3.83; H15 1.87 -3.67 2.80; H16 3.17 -4.40 3.74; H17 1.47 -4.61 4.26; C18 3.34 -1.67 4.03; H19 4.33 -2.16 3.94; H20 3.03 -1.39 3.01; H21 3.46 -0.74 4.61; C22 0.89 -0.98 5.97; H23 1.80 -0.69 6.51; C24 -0.34 -0.36 6.33; H25 -0.37 0.38 7.13; C26 0.92 0.76 2.35; H27 1.43 -0.14 1.90; C28 -0.53 0.88 2.30; H29 -1.15 0.03 1.85; C30 -1.09 1.70 3.34; H31 -2.18 1.67 3.43; C32 -0.42 3.01 3.71; H33 -0.69 3.79 2.97; H34 -0.80 3.36 4.68; C35 1.07 2.79 3.79; H36 1.65 3.35 4.54; H37 1.51 3.58 2.45; C38 1.60 1.57 3.33; H39 2.66 1.35 3.49; O40 1.60 3.85 1.42; Ru(s) 1.59 0.68 0.03; Ru(s) -1.15 0.74 0.03; Ru(s) 2.98 3.05 0.04; Ru(s) 1.57 5.47 0.04; Ru(s) 0.21 3.09 0.01"}}, "notes": ["Ru(cymene)(chd)* is taken as it lands from the gas, with no full bond from its Ru to the slab. A form with one may be much lower, and may be the one in which it lands on another face.", "Whatever has over nine atoms other than H is in a wider cell than the rest. Each energy is taken against its own cell's clean slab."], "doubts": ["Some of these results are doubtful; see the notes after them."], "notes_on_the_results": {"doubts": ["Ru(cyclo[CH2CHCHCHCHCH])(cymene)* has a ring that lies on the slab, and holds its Ru by only one carbon, so it's well on the way to splitting."]}, "run_times": ["a search for a fragment's poses with the learned potential PET-MAD (139 atoms): 688 s on 16 vCPUs (AMD EPYC).", "a search for a step's saddles with the learned potential PET-MAD (140 atoms): 3,463 s on 16 vCPUs (AMD EPYC).", "rev-vdW-DF2 search for a saddle and its ends in our DFT code, with the learned potential PET-MAD choosing the steps, 2 runs (140 atoms): 1,597 to 4,073 s each on 16 vCPUs (AMD EPYC).", "rev-vdW-DF2 relaxation of a slab in our DFT code (100 atoms): 82 s on 16 vCPUs (AMD EPYC).", "rev-vdW-DF2 single point on a slab in our DFT code, with a search for lower electronic states, 3 runs (100 to 140 atoms): 43 to 1,062 s each on 16 vCPUs (AMD EPYC).", "r²SCAN+rVV10 single point on a slab in our DFT code, with a search for lower electronic states, 2 runs (100 to 140 atoms): 330 to 461 s each on 16 vCPUs (AMD EPYC).", "optB88-vdW single point on a slab in our DFT code, with a search for lower electronic states, 2 runs (100 to 140 atoms): 94 to 173 s each on 16 vCPUs (AMD EPYC).", "RPBE single point on a slab in our DFT code, with a search for lower electronic states, 2 runs (100 to 140 atoms): 73 to 114 s each on 16 vCPUs (AMD EPYC).", "searches for saddles and their ends with a learned potential, and not DFT (140 atoms): 38 s on one shared H100.", "rev-vdW-DF2 force constants of an adsorbate by finite differences in our DFT code, 7 runs (140 atoms): 1,325 to 1,443 s each on 16 vCPUs (AMD EPYC)."]}